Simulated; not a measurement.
{"formula": "SiAsTe3", "space_group": "R-3", "property": "point defect", "of": {"defect": "F on Te's site"}, "method": {"name": "r²SCAN+rVV10 supercell at one k-point, searched from several starting structures in PBEsol, corrected for its size, and set against HSE06's band edges", "program": "VASP 6.6.1, with our DFT code for the band edges and the permittivity, and pydefect 0.10.1 for the correction", "known_error": "Twenty donors' levels were 0.15 eV from measured ones on average, but the seven deeper than 0.1 eV were 0.4 off and the worst 1.4; formation energies were 0.5 eV off for Schottky and Frenkel pairs, nearly all in halides, and a like calculation of neutral oxygen vacancies was 0.8 eV off."}, "notes": ["Charges from +1 to −3 were calculated, in a supercell of 50 atoms whose images lie 10.7 Å apart. There, at one mean-value k-point, away from Γ, VASP relaxed 20 defect structures with PBEsol, and then, with r²SCAN+rVV10, the best at each charge that the defect held. A relaxation stops, often at its first step in the second functional, once it is predicted to gain under 4 meV more in the first or 8 meV in the second, and that gain is counted. One that runs out of steps may have up to 50 meV left. The size correction (after Kumagai and Oba) uses a static permittivity of 12 to 66 by axis.", "F₂ is taken as no richer than at 1000 K and 1 bar, and all else is at 0 K.", "Only the nearest neighbours are listed, so longer bonds may be left out.", "The remaining notes are on the crystal's structure and ground state.", "Without spin–orbit coupling, a narrow gap in r²SCAN+rVV10 of a compound of Sb, Te, Hg or Tl can be too wide as well as too narrow.", "With spin–orbit coupling a gap in r²SCAN+rVV10 is usually too narrow, so it needn't be nearer the real one than the gap without."], "structure": {"cell": {"a": 6.964, "c": 21.235}, "sites": [["Si", "6c", 0, 0, 0.0537], ["As", "6c", 0, 0, 0.3317], ["Te", "18f", 0.0026, 0.3488, 0.9127]], "relaxed_in": "r²SCAN+rVV10", "starting_structure": "a guess, made by putting other elements into another crystal's structure, and relaxing or resizing it with learned potentials"}, "values": {"host_band_gap_eV": 1.03, "stable_charges": [1, -1, -3], "further_charges_may_be_stable": true, "transition_levels": [{"charges": "+1/-1", "above_valence_band_eV": 0.5, "below_conduction_band_eV": 0.53}, {"charges": "-1/-3", "above_valence_band_eV": 0.65, "below_conduction_band_eV": 0.38}], "formation_energy_with_fermi_level_at_valence_band_top_eV": {"+1": 0.79, "0": 1.59, "-1": 1.79, "-3": 3.08}, "formation_energy_with_fermi_level_in_mid_gap_eV": 1.28, "growth_for_these_energies": {"favours_the_defect": "most", "chemical_potentials_from_elements_at_0_K_eV": {"F": -4.19, "Te": 0.0}, "in_equilibrium_with": ["elemental Te", "solid SiTe₂ (structure by analogy)", "solid SiF₄ from the Materials Project"]}, "capture_of_a_carrier": {"charge_before": 0, "captures": "hole", "zero_phonon_line_eV": 0.8, "relaxation_energy_eV": 0.46, "mean_phonon_energy_meV": 14, "huang_rhys_factor": 32.7, "classical_barrier_to_nonradiative_capture_eV": 0.06, "emission_peak_if_radiative_eV": null, "emission_width_at_300_K_eV": null}}, "ground_state": {"method": "r²SCAN+rVV10", "program": "our DFT code", "energy_above_hull_meV_per_atom": 2, "magnetic_order": "none"}, "notes_on_the_results": {"notes": ["Aligned by the mean electrostatic potential, HSE06's valence-band top lies 0.15 eV below r²SCAN+rVV10's, and its conduction-band bottom 0.11 eV above r²SCAN+rVV10's, whose gap is 0.77 eV with the supercell's settings. These values leave out spin–orbit coupling, which narrows the ground state's gap by 0.11 eV. Unless it is said below, a deep level stays put while those edges move, so its depth changes by that edge's shift.", "The level (+1/−1) takes more than one electron at once (negative U), and there the charge 0 lies 0.30 eV higher. The level (−1/−3) is where those two charges cross, but the charge −2 may be stable between them, since its hole might trap itself in so polar a crystal, and no distortion that would trap it was calculated. The charge of −1 may not be stable at all, since the state at a charge of −2 may lie lower.", "At a charge of +1, it has 1 Si at 1.63 Å, where Te had 1 Si at 2.52 Å and 2 As at 2.90 to 2.97 Å (of which 2 As are now 3.59 to 3.67 Å away), and lies 1.0 Å off the site. At a charge of −1, it has 1 Si at 1.63 Å, where Te had 1 Si at 2.52 Å and 2 As at 2.90 to 2.97 Å (of which 2 As are now 3.27 to 3.34 Å away), and lies 1.1 Å off the site, and 2 As atoms have moved 0.6 to 0.7 Å off their sites. At a charge of −3, it has 1 As at 1.87 Å, where Te had 1 Si at 2.52 Å and 2 As at 2.90 to 2.97 Å (of which 1 Si is now 3.18 Å away and 1 As is now 3.28 Å away), and lies 1.1 Å off the site, and one As atom has moved 2.3 Å towards the defect's site.", "These energies put the crystal 2 meV per atom above its competing phases of other formulas, which is within the functional's error, so it is taken as level with them, which narrows the chemical potentials' range or fixes them.", "At a charge of 0 the defect can capture a hole from the valence-band top, which frees 0.80 eV. The atoms then move, by 4.2 amu^½ Å in mass-weighted distance, and give 0.46 eV to phonons, so the emission peaks at 0.34 eV. Of that relaxation, 0.04 eV is the correction for the cell's size, mostly for the ions' polarisation beyond it. The motion and its forces are only those within the cell. By the forces that set off that motion, the phonons' mean energy is 14 meV, and so the Huang–Rhys factor is 33. That makes the band 0.19 eV wide at half its height in the cold, and 0.37 eV at 300 K. The two states' parabolas cross 0.06 eV up, which is the classical barrier to capture without light. Any error in HSE06's gap passes into these energies. This capture is at the level (+1/0), 0.80 eV above the valence-band top and 0.23 eV below the conduction-band bottom. That isn't among the levels above, since the state at a charge of 0 misses being stable by 0.30 eV where it comes nearest. In that state, with one unpaired electron and 67% of the atoms' spin on one As and one Te, it has 1 Si at 1.63 Å, where Te had 1 Si at 2.52 Å and 2 As at 2.90 to 2.97 Å (of which 2 As are now 3.52 to 3.67 Å away), and lies 1.1 Å off the site. Stiff modes rule the phonons' mean energy, so the Huang–Rhys factor is a lower bound. By these energies so much of what the capture frees goes to phonons that it would hardly give light, so its peak and width are only for information. In our tests in GaN, this method's emission peaks were 0.15 to 0.9 eV too low.", "These further numbers aren't settled. A state at a charge of −2 isn't counted, since a carrier might trap itself more deeply. If it is counted, then by r²SCAN+rVV10's own states, at +1, 0, −1, −2 and −3, the metastable (−2/−3) lies 0.36 eV above the valence-band top."]}, "run_times": {"this_property": ["Our DFT code, r²SCAN single point, 2 runs (10 atoms): 8 s (50 k-points) and 16 s (162 k-points) on 4 vCPUs (AMD EPYC).", "Our DFT code, r²SCAN single point with band energies, 2 runs (10 atoms, 98 k-points): 9 s (bands at 89 k-points) and 10 s (bands at 67 k-points) on 16 vCPUs (AMD EPYC).", "Our DFT code, r²SCAN single point with band energies, 3 runs (10 atoms): from 6 s (81 k-points, bands at 4 k-points) to 18 s (98 k-points, bands at 45 k-points) on 4 vCPUs (AMD EPYC), summing to 37 s.", "Our DFT code, HSE06 single point with band energies (10 atoms, 4×4×4 k-mesh, bands at 2 k-points): 3.4 min on 16 vCPUs (Intel Xeon).", "Our DFT code, r²SCAN DFPT Γ-point phonons, permittivity and Born charges with their ground state (10 atoms, 98 k-points, further k-points of its own for the field's response): 1.9 min on 16 vCPUs (AMD EPYC).", "pydefect, finite-size charge corrections, 23 runs: 2 to 4 s each on 4 vCPUs, summing to 70 s.", "Its runs, timed or not, include those on the perfect crystal, and any on an element, but not those behind its hull of competing phases."]}}